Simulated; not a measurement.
{"formula": "Cr9Ru4", "space_group": "R-3m", "property": "relaxed structure and formation energy", "method": {"name": "r²SCAN", "program": "dft", "known_error": "On magnetic metals in our tests, it missed measured formation enthalpies by 0.08 eV per atom and volumes by 2% on average. Its competing phases and elements may have used any of our builds. Put on one zero, their energies agreed within 0.13 meV per atom in nine of ten, but about one magnetic run in fifty ended in another state."}, "notes": ["A learned potential took the relaxation's first steps, and DFT finished it. No distortion of lower symmetry was looked for, except any that an order of spins or orbitals brings, so the crystal may be unstable against one.", "The hull is built from a list of measured and predicted phases of these elements, in the same method. Most of those were relaxed by a learned potential and then loosely by DFT, which in a few left the potential's cell as it was.", "In our tests the cohesive energies of 22 transition metals missed by 0.4 eV per atom on average, and a compound carries its elements' errors in proportion.", "The states at the Fermi level are averaged over about 0.1 eV.", "A label such as Cr1 counts that element's sites, in the structure's order.", "The formation energy is relative to antiferromagnetic bcc Cr and hcp Ru.", "Our list of phases has no other structure of this formula, so none was compared.", "r²SCAN puts the magnetic metals Cr, Fe and Co too low in energy beside many of their compounds, so one that has been made can seem unstable, most of all where that element is among its competing phases. In our tests, the formation energies of CoSb, Co₂P, Zr₂Co, HfCo₂, FeGe, FeSi and Cr₃Si lay about 0.1 to 0.2 eV per atom above measured ones, but those of Pt's alloys with Cr or Fe (CrPt₃, FePt, FePt₃ and Fe₃Pt) lay about as far below.", "r²SCAN can give a metal moments that are too large, or that the real one lacks, and can choose the wrong order.", "r²SCAN's large moments on Cr made several metals' volumes over 5% too large in our tests."], "values": {"formation_energy_eV_per_atom": 0.223, "energy_above_hull_meV_per_atom": 223, "cohesive_energy_eV_per_atom": 4.13, "band_gap_eV": 0.0, "states_at_fermi_level_per_eV_per_atom": 0.76, "unenhanced_sommerfeld_coefficient_mJ_per_K2_per_mol_of_atoms": 1.8, "density_g_per_cm3": 8.91, "volume_Å3_per_atom": 12.51, "magnetic_order": "antiferromagnetic", "kind_of_order_is_decided_in_this_method": true, "net_moment_μB_per_formula_unit": 0.0, "dimensions_of_bonding": 3, "is_polar": false, "nearest_neighbours_Å": {"Cr–Cr": 2.3, "Ru–Ru": 2.39, "Cr–Ru": 2.6}, "neighbours": {"Cr1": "6 Cr at 2.40 Å and 6 Ru at 2.71 Å [icosahedron]", "Cr2": "9 Cr (3 at 2.68, 3 at 2.69 and 3 at 2.75 Å) and 6 Ru (3 at 2.92 and 3 at 2.95 Å)", "Cr3": "7 Cr (5 at 2.30 to 2.40 and 2 at 2.69 to 2.75 Å) and 5 Ru (2 at 2.60, 1 at 2.70 and 2 at 2.83 Å) [icosahedron]", "Ru1": "12 Cr (3 at 2.70, 3 at 2.71 and 6 at 2.83 Å) and 4 Ru (3 at 2.78 and 1 at 2.79 Å)", "Ru2": "2 Ru at 2.39 and 2.79 Å and 12 Cr (6 at 2.60, 3 at 2.92 and 3 at 2.95 Å)"}, "lowest_mixture_of_other_formulas": [{"formula": "Cr", "share_of_atoms": 0.692}, {"formula": "Ru", "share_of_atoms": 0.308}], "energy_above_that_mixture_meV_per_atom": 223}, "structure": {"cell": {"a": 4.643, "c": 26.125}, "sites": [["Cr", "3a", 0, 0, 0], ["Cr", "6c", 0, 0, 0.1678], ["Cr", "18h", 0.1655, 0.8345, 0.7426], ["Ru", "6c", 0, 0, 0.3472], ["Ru", "6c", 0, 0, 0.4542]], "relaxed_in": "r²SCAN", "before_relaxation": {"source": "a calculated one from the Open Quantum Materials Database", "space_group": "R-3m", "cell": {"a": 4.638, "c": 25.836}, "sites": [["Cr", "3a", 0, 0, 0], ["Cr", "6c", 0, 0, 0.1681], ["Cr", "18h", 0.166, 0.834, 0.7436], ["Ru", "6c", 0, 0, 0.3476], ["Ru", "6c", 0, 0, 0.4546]]}}, "run_times": {"relaxation_and_ground_state": ["The learned potential PET-OMat, first guess at the structure, which DFT may not use (13 atoms): 16 s on 4 vCPUs (AMD EPYC).", "r²SCAN single point, 18 runs (13 atoms): from 32 s to 76 s (both of those: 242 k-points, spin-polarised, light settings) on 4 vCPUs (Intel Xeon), summing to 17 min.", "r²SCAN single point, 45 runs (spin-polarised): from 15 s (26 atoms, 121 k-points, light settings) to 2.9 min (13 atoms, 242 k-points, light settings) on 16 vCPUs (Intel Xeon), summing to 45 min.", "r²SCAN relaxation, 5 runs (spin-polarised): from 25 s (13 atoms, 256 k-points, 7 steps) to 1.7 min (13 atoms, 256 k-points, 10 steps) on 16 vCPUs (Intel Xeon), summing to 4.0 min.", "r²SCAN single point (13 atoms, 196 k-points, spin-polarised, light settings): 2.1 min on 4 vCPUs (Intel Xeon).", "r²SCAN single point with band energies (26 atoms, 289 k-points, bands at 88 k-points, spin-polarised): 1.7 min on 16 vCPUs (Intel Xeon).", "Together these used 15 vCPU-hours."]}}